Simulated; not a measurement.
{"formula": "Li4GaBr5", "space_group": "P3m1", "property": "relaxed structure and formation energy", "method": {"name": "r²SCAN+rVV10", "program": "dft"}, "notes": ["A learned potential took the relaxation's first steps, and DFT finished it. No distortion of lower symmetry was looked for, except any that an order of spins or orbitals brings, so the crystal may be unstable against one.", "The hull is built from a list of measured and predicted phases of these elements, in the same method. Most of those were relaxed by a learned potential and then loosely by DFT, which in a few left the potential's cell as it was.", "A label such as Li1 counts that element's sites, in the structure's order.", "The formation energy is relative to bcc Li, α-Ga and solid Br₂.", "Our list of phases has no other structure of this formula, so none was compared.", "The gap of a halide in r²SCAN+rVV10 is typically 25 to 35% too narrow, by our tests."], "values": {"formation_energy_eV_per_atom": -1.436, "energy_above_hull_meV_per_atom": 86, "cohesive_energy_eV_per_atom": 3.13, "band_gap_eV": 2.28, "gap_is_direct": false, "least_direct_gap_eV": 2.5, "density_g_per_cm3": 3.08, "volume_Å3_per_atom": 26.81, "magnetic_order": "none", "dimensions_of_bonding": 3, "is_polar": true, "nearest_neighbours_Å": {"Li–Br": 2.49, "Ga–Br": 2.91}, "neighbours": {"Li1, Li2, Li3, Li4, Li5, Li6, Li7 and Li8": "4 Br at 2.49 to 2.57 Å [LiBr₄ tetrahedron]", "Ga1 and Ga2": "4 Br at 2.91 to 3.25 Å [GaBr₄, with angles of 90, 91 and 125°]", "Br1, Br2, Br3, Br6, Br7 and Br8": "4 Li at 2.49 to 2.55 Å", "Br4 and Br5": "1 Li at 2.57 Å and 3 Ga at 2.91 Å", "Br9 and Br10": "3 Li at 2.51 to 2.52 Å and 1 Ga at 3.25 Å"}, "lowest_mixture_of_other_formulas": [{"formula": "LiBr", "space_group": "Fm-3m", "share_of_atoms": 0.7, "formation_energy_eV_per_atom": -1.736, "structure_is_from": "the Materials Project"}, {"formula": "LiGaBr3", "space_group": "P2_1/m", "share_of_atoms": 0.25, "formation_energy_eV_per_atom": -1.228, "structure_is_from": "the Materials Project"}, {"formula": "Ga", "share_of_atoms": 0.05}], "energy_above_that_mixture_meV_per_atom": 86}, "structure": {"cell": {"a": 4.129, "c": 36.328}, "sites": [["Li", "1a", 0, 0, 0], ["Li", "1a", 0, 0, 0.1813], ["Li", "1a", 0, 0, 0.3629], ["Li", "1a", 0, 0, 0.5441], ["Li", "1a", 0, 0, 0.772], ["Li", "1b", "1/3", "2/3", 0.0905], ["Li", "1b", "1/3", "2/3", 0.2721], ["Li", "1b", "1/3", "2/3", 0.4537], ["Ga", "1b", "1/3", "2/3", 0.6607], ["Ga", "1b", "1/3", "2/3", 0.8884], ["Br", "1a", 0, 0, 0.0699], ["Br", "1a", 0, 0, 0.2515], ["Br", "1a", 0, 0, 0.4331], ["Br", "1a", 0, 0, 0.6149], ["Br", "1a", 0, 0, 0.8426], ["Br", "1b", "1/3", "2/3", 0.1607], ["Br", "1b", "1/3", "2/3", 0.3423], ["Br", "1b", "1/3", "2/3", 0.5239], ["Br", "1b", "1/3", "2/3", 0.7502], ["Br", "1b", "1/3", "2/3", 0.9779]], "relaxed_in": "r²SCAN+rVV10", "before_relaxation": {"source": "a calculated one from the Alexandria database", "space_group": "P3m1", "cell": {"a": 4.237, "c": 36.6}, "sites": [["Li", "1a", 0, 0, 0], ["Li", "1a", 0, 0, 0.1816], ["Li", "1a", 0, 0, 0.3645], ["Li", "1a", 0, 0, 0.5466], ["Li", "1a", 0, 0, 0.773], ["Li", "1b", "1/3", "2/3", 0.0904], ["Li", "1b", "1/3", "2/3", 0.273], ["Li", "1b", "1/3", "2/3", 0.4559], ["Ga", "1b", "1/3", "2/3", 0.6625], ["Ga", "1b", "1/3", "2/3", 0.8888], ["Br", "1a", 0, 0, 0.0703], ["Br", "1a", 0, 0, 0.2525], ["Br", "1a", 0, 0, 0.4354], ["Br", "1a", 0, 0, 0.6181], ["Br", "1a", 0, 0, 0.8443], ["Br", "1b", "1/3", "2/3", 0.1612], ["Br", "1b", "1/3", "2/3", 0.3439], ["Br", "1b", "1/3", "2/3", 0.5266], ["Br", "1b", "1/3", "2/3", 0.7516], ["Br", "1b", "1/3", "2/3", 0.978]]}}, "notes_on_the_results": {"notes": ["Through its 4 Br, each Li shares corners with 6 to 12 Li (Li–Br–Li 107 to 112°) and 0 to 6 Ga. Through its 4 Br, each Ga shares corners with 6 Li and 6 Ga (Ga–Br–Ga 90 to 91°).", "No moments survive from a start with parallel spins.", "The band gap is indirect, from H to M. The least direct gap lies at M."], "on_the_method": {"known_error": "On compounds with a large volume per atom in our tests, it missed measured formation enthalpies by 0.06 eV per atom and volumes by 1.7% on average. Its competing phases and elements may have used any of our builds. Put on one zero, their energies agreed within 0.13 meV per atom in nine of ten, but about one magnetic run in fifty ended in another state."}}, "run_times": {"relaxation_and_ground_state": ["The learned potential PET-MAD, first guess at the structure, which DFT may not use (20 atoms): 11 s on 4 vCPUs (Intel Xeon).", "r²SCAN+rVV10 single point (20 atoms, 36 k-points, spin-polarised): 17 s on 16 vCPUs (Intel Xeon).", "r²SCAN+rVV10 relaxation, 2 runs (20 atoms): 7 s (36 k-points, 6 steps) and 7 s (81 k-points, 2 steps) on 16 vCPUs (AMD EPYC).", "r²SCAN+rVV10 single point with band energies, 2 runs (20 atoms, 36 k-points): 12 s (bands at 28 k-points) and 15 s (bands at 16 k-points) on 16 vCPUs (Intel Xeon).", "Together these used 16 vCPU-minutes."]}}